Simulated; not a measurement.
{"formula": "Y2MnRh3Ge4", "space_group": "P-4m2", "property": "magnetic moments under pressure", "method": {"name": "r²SCAN, from cells of slightly less and more volume with the shape and atoms relaxed, at 0 K", "program": "dft", "known_error": "In our tests of r²SCAN on three strongly magnetic metals, the net moment's fall with pressure was within 12% of the measured one in two of them, but three times too small in YFe₂, and in 29 crystals whose d ln m/d ln V was 1 or more, another meta-GGA found no magnetic order in half, and typically differed by a factor of two in the rest."}, "notes": ["The remaining notes are on the crystal's structure and ground state.", "r²SCAN can give a metal moments that are too large, or that the real one lacks, and can choose the wrong order."], "values": {"log_moment_slope_with_log_volume": 0.7, "hydrostatic_bulk_modulus_GPa": 130}, "structure": {"cell": {"a": 4.135, "c": 10.38}, "sites": [["Y", "2g", 0, 0.5, 0.2557], ["Mn", "1a", 0, 0, 0], ["Rh", "1b", 0.5, 0.5, 0], ["Rh", "2g", 0, 0.5, 0.6256], ["Ge", "1c", 0.5, 0.5, 0.5], ["Ge", "1d", 0, 0, 0.5], ["Ge", "2g", 0, 0.5, 0.8591]], "relaxed_in": "r²SCAN", "starting_structure": "a calculated one from the Alexandria database"}, "ground_state": {"method": "r²SCAN", "program": "dft", "energy_above_hull_meV_per_atom": 72, "magnetic_order": "antiferromagnetic"}, "notes_on_the_results": {"notes": ["With 2% less and more volume (steps of 0.02 in ln V), and the shape and atoms relaxed, in the same magnetic order, the pressure changes by +2.72 and −2.49 GPa, which is a bulk modulus of 130 GPa. Each 1% of volume changes a by 0.40% and c by 0.19%.", "The integral of the spin density's size, which is 0.45 μB per atom, changes by −1.44% when squeezed and by +1.35% when stretched, so d ln m/d ln V is 0.70."]}, "run_times": {"this_property": ["r²SCAN relaxation in a fixed cell, 8 runs (20 atoms, 240 k-points, spin-polarised): from 67 s (3 steps) to 3.4 min (4 steps) on 16 vCPUs, summing to 21 min."]}}